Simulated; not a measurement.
{"material": "amorphous SiO₂/largely crystalline HfO₂ with an oxide layer of 75% Sc and 25% Ti", "family": "dipole layers between amorphous silica and largely crystalline hafnia", "design": {"dopant": "Ti", "codopant": "Sc", "share": 75}, "added_cations_1e14_per_cm2": {"Sc": 5.44, "Ti": 1.81}, "method": "Learned potentials made this structure. NEP89 quenched the two films, and PET-MAD relaxed them, and then, with every mass set to 25 u, melted the middle of the stack at 5000 K, held it at 3200 K for 4.5 ps, cooled it to 1400 K in 9 ps and then to 100 K, and relaxed it. r²SCAN at 500 eV (PAW, Γ point, dipole correction) then relaxed it for up to 12 steps, towards 0.12 eV/Å. Atoms tagged 0 stayed where the potentials put them, and those tagged 2 moved as one body. The undoped stacks' and crystalline oxides' values were calculated beforehand in the DFT code, with the same PAW files. A threshold shift is the vacuum step of a blank, which is the same stack with a layer of HfO₂, less this stack's.", "check_against_measurements": "This method missed its check: for six elements, differences between mean shifts were 0.32 V off, where 0.25 was allowed and predicting no change gives 0.44. That supports a large change's direction, and not its size. The other quantities are unchecked. Measured with Sc alone, in other stacks: −0.05 V for a whole film of its oxide, with fixed charge taken out (Adachi et al., ECS Transactions 11(4), 157, 2007). Measured with Ti alone, in other stacks: about +0.25 V for 1 nm of its oxide (Maeng et al., Applied Physics Letters 96, 082905, 2010).", "limits": "There is no silicon channel, gate metal or fixed charge, and the layer was put at the interface by hand. The potentials have no explicit long-range electrostatics. PET-MAD's energies favour large dipoles more than r²SCAN's do, so it probably exaggerates differences between layers. The slab's free faces can set its gap. The melt's height is fixed by an assumed volume for each oxide, which the added thickness mostly repeats.", "note": "This is one small glass. Its step scatters from glass to glass by 0.6 to 1.2 V, depending on the layer, so only the mean of many is a prediction. A state's shares are as the DFT code divides it among the atoms, and another division would give other shares.", "zero_of_the_shifts": "The blank only adds HfO₂ to HfO₂, which should shift nothing, yet its vacuum step lies 0.26 ± 0.05 V from that of the stack with no layer, for an unknown cause. So the zero of these shifts is unsure by about that much, and those from the blank were mostly more negative than the measured ones. This layer's mean shift is negative from the blank and positive from the stack with no layer, so the calculation doesn't show which way it moves a threshold.", "threshold_shift_of_all_cells_V": {"mean": -0.134, "standard_error": 0.06, "cells": 128, "mean_from_the_stack_with_no_layer": 0.131}, "r2SCAN": {"vacuum_step_hafnia_less_silica_eV": -0.699, "slab_gap_eV": 3.429, "highest_filled_state_shares": {"O": 0.94, "Si": 0.0, "Hf": 0.04, "Ti": 0.0, "Sc": 0.02}, "lowest_empty_state_shares": {"O": 0.24, "Si": 0.01, "Hf": 0.03, "Ti": 0.64, "Sc": 0.08}, "threshold_shift_V": -0.317, "largest_force_left_eV_per_angstrom": 0.278, "dopants": {"Sc": {"effective_coordination_number": 4.73, "oxygen_bond_angstrom": 2.075, "share_of_its_oxygens_on_Si": 0.33, "share_of_its_oxygens_on_Hf": 0.59}, "Ti": {"effective_coordination_number": 3.52, "oxygen_bond_angstrom": 1.799, "share_of_its_oxygens_on_Si": 0.5, "share_of_its_oxygens_on_Hf": 0.38}}, "Si_O_Si_bridges": 42, "oxygens_on_one_Si": 12, "O_O_bonds": 0}, "structure_from_the_learned_potentials": {"cell_angstrom": [10.5, 10.5, 29.0], "elements": "O Si O O O Si Si Si Si O O Si O O O O Si O O O O O O Si O Si O O O O O Si O O O O Si O O Si O O Si O Si Si O O O Si Si Si Si O Si Si O Si O O O Si Si O O O O O O O O O O Hf O O O Hf Hf Hf O O O Hf O O O O Hf Hf Hf Hf O Hf Hf O O O O O Hf Hf O O O Hf Hf Hf O O O O O O O Hf O O O O O O O Hf O O Hf Hf Hf O O Hf O O O O Hf O O O O O O Hf O Ti O O O Sc O O Sc Ti Sc O O Sc O O Sc O Sc O O", "tags": "100111011111110000011000110101110111101010111000010100011101000001110001222211122121211111112122112221212221222211121112211212122111221122112212111111111111111111111", "positions_angstrom": [[4.414, 8.634, 12.261], [4.524, 10.298, 5.906], [1.972, 4.996, 6.452], [3.166, 0.304, 9.487], [0.702, 5.462, 12.781], [2.198, 1.184, 10.446], [3.104, 3.962, 7.023], [0.047, 6.88, 12.356], [5.714, 9.28, 11.402], [1.128, 8.838, 10.018], [7.99, 4.586, 14.123], [1.195, 9.391, 11.564], [0.537, 1.32, 10.308], [7.278, 2.4, 9.916], [4.598, 0.019, 7.544], [3.506, 0.895, 5.243], [0.924, 6.164, 6.918], [7.426, 4.479, 6.3], [9.435, 8.549, 8.616], [7.354, 1.715, 17.768], [6.789, 8.47, 12.283], [1.912, 10.171, 6.848], [0.801, 6.593, 8.487], [9.848, 1.529, 6.251], [2.633, 2.746, 10.409], [6.495, 5.17, 14.511], [3.828, 8.836, 5.682], [7.692, 1.87, 14.963], [4.62, 3.964, 6.356], [2.234, 0.117, 11.735], [2.74, 5.561, 10.806], [0.08, 7.698, 9.442], [3.237, 8.404, 8.201], [6.169, 0.364, 11.404], [5.647, 5.181, 13.062], [1.026, 5.378, 15.396], [1.781, 2.185, 14.797], [7.57, 10.186, 7.5], [6.407, 2.764, 12.365], [2.565, 8.672, 6.727], [10.236, 9.964, 11.982], [9.697, 3.078, 6.657], [7.109, 1.685, 11.386], [7.201, 4.814, 10.867], [5.99, 4.234, 11.815], [2.15, 1.126, 6.126], [9.974, 0.565, 7.564], [9.91, 5.659, 6.534], [6.497, 2.114, 6.887], [3.313, 4.233, 10.104], [7.138, 0.727, 6.316], [9.718, 0.684, 11.036], [8.919, 4.444, 7.005], [8.658, 4.427, 8.624], [4.135, 9.626, 8.829], [7.353, 3.981, 9.486], [5.26, 9.05, 9.833], [1.766, 5.101, 14.008], [6.092, 4.233, 8.502], [8.674, 1.553, 11.939], [2.488, 2.455, 7.022], [8.942, 10.105, 8.382], [6.124, 3.7, 6.958], [1.508, 7.546, 6.244], [8.492, 1.073, 5.471], [9.548, 7.432, 13.433], [8.73, 0.139, 9.88], [1.42, 7.977, 12.387], [3.309, 4.565, 8.488], [6.03, 0.002, 5.37], [0.724, 1.404, 5.394], [4.759, 4.051, 10.808], [3.616, 2.8, 21.939], [5.366, 3.917, 22.22], [0.12, 5.327, 21.738], [5.36, 5.288, 23.689], [3.73, 9.686, 17.995], [7.033, 0.423, 19.534], [6.99, 5.583, 19.654], [7.119, 1.334, 23.33], [7.117, 0.077, 21.748], [8.906, 4.193, 20.09], [1.865, 0.037, 23.702], [3.563, 10.407, 15.898], [7.114, 8.051, 21.931], [5.272, 6.743, 19.959], [3.592, 7.043, 18.048], [2.018, 1.442, 19.419], [1.968, 8.201, 18.347], [3.735, 0.32, 19.675], [0.208, 5.688, 19.718], [1.84, 3.07, 18.274], [3.605, 5.328, 21.738], [8.79, 3.054, 18.393], [8.87, 3.915, 22.223], [8.863, 5.29, 23.69], [1.933, 6.733, 19.89], [8.8, 1.506, 19.852], [8.872, 0.038, 23.7], [5.367, 0.038, 23.703], [5.364, 9.168, 22.23], [3.694, 5.488, 19.596], [3.613, 0.076, 21.746], [5.273, 1.484, 19.347], [0.119, 2.8, 21.941], [3.61, 6.579, 23.324], [1.867, 3.918, 22.227], [8.732, 8.117, 18.31], [0.118, 0.078, 21.742], [0.113, 8.052, 21.934], [5.37, 2.48, 23.749], [1.859, 7.731, 23.753], [8.904, 6.695, 19.743], [5.344, 4.28, 20.144], [5.395, 9.492, 20.1], [3.618, 1.331, 23.33], [3.066, 6.011, 13.779], [0.19, 4.36, 18.144], [7.112, 4.231, 18.164], [1.869, 2.48, 23.757], [5.364, 7.728, 23.752], [6.742, 9.475, 14.723], [3.642, 3.955, 18.055], [7.112, 6.581, 23.319], [0.285, 7.014, 18.011], [7.109, 5.326, 21.734], [0.188, 0.314, 16.404], [8.865, 9.168, 22.226], [0.119, 1.329, 23.33], [5.795, 4.329, 15.685], [4.262, 8.825, 15.014], [10.478, 0.341, 19.66], [7.121, 2.801, 21.936], [8.86, 7.73, 23.75], [8.834, 9.45, 20.067], [1.87, 4.175, 20.07], [1.862, 9.168, 22.227], [3.612, 8.051, 21.939], [10.352, 9.604, 18.091], [9.116, 3.734, 16.368], [1.863, 5.288, 23.7], [8.868, 2.481, 23.756], [6.98, 7.058, 18.191], [0.112, 6.582, 23.323], [10.445, 1.69, 17.929], [8.875, 3.046, 14.724], [8.901, 7.279, 16.387], [2.089, 2.167, 16.422], [10.059, 6.947, 10.801], [5.326, 8.124, 18.515], [1.73, 9.558, 16.436], [1.834, 9.435, 19.994], [3.239, 6.9, 12.117], [5.66, 8.294, 13.95], [5.562, 3.142, 17.299], [0.136, 1.9, 14.783], [6.587, 6.832, 14.701], [7.044, 0.412, 16.193], [2.607, 0.867, 14.394], [7.109, 9.6, 17.959], [10.056, 5.64, 16.543], [9.068, 10.02, 15.72], [8.448, 8.264, 14.779], [2.118, 3.504, 13.94], [5.104, 1.151, 16.331]]}, "structure_after_r2SCAN": {"cell_angstrom": [10.5, 10.5, 29.0], "elements": "O Si O O O Si Si Si Si O O Si O O O O Si O O O O O O Si O Si O O O O O Si O O O O Si O O Si O O Si O Si Si O O O Si Si Si Si O Si Si O Si O O O Si Si O O O O O O O O O O Hf O O O Hf Hf Hf O O O Hf O O O O Hf Hf Hf Hf O Hf Hf O O O O O Hf Hf O O O Hf Hf Hf O O O O O O O Hf O O O O O O O Hf O O Hf Hf Hf O O Hf O O O O Hf O O O O O O Hf O Ti O O O Sc O O Sc Ti Sc O O Sc O O Sc O Sc O O", "tags": "100111011111110000011000110101110111101010111000010100011101000001110001222211122121211111112122112221212221222211121112211212122111221122112212111111111111111111111", "positions_angstrom": [[4.465, 8.739, 12.272], [4.524, 10.298, 5.906], [1.972, 4.996, 6.452], [3.139, 0.309, 9.45], [0.636, 5.604, 12.869], [2.162, 1.181, 10.414], [3.104, 3.962, 7.023], [0.038, 7.026, 12.393], [5.786, 9.408, 11.436], [1.118, 8.876, 9.981], [7.47, 5.062, 13.84], [1.204, 9.409, 11.534], [0.495, 1.305, 10.309], [7.333, 2.486, 9.96], [4.598, 0.019, 7.544], [3.506, 0.895, 5.243], [0.924, 6.164, 6.918], [7.426, 4.479, 6.3], [9.435, 8.549, 8.616], [6.874, 2.369, 17.524], [6.928, 8.774, 12.36], [1.912, 10.171, 6.848], [0.801, 6.593, 8.487], [9.848, 1.529, 6.251], [2.549, 2.746, 10.369], [5.959, 5.475, 14.328], [3.828, 8.836, 5.682], [7.491, 2.41, 14.845], [4.62, 3.964, 6.356], [2.242, 0.129, 11.704], [2.783, 5.504, 10.866], [0.082, 7.712, 9.445], [3.237, 8.404, 8.201], [6.078, 0.529, 11.396], [5.214, 5.374, 12.77], [0.873, 5.693, 15.499], [1.479, 2.65, 14.682], [7.57, 10.186, 7.5], [6.426, 2.93, 12.372], [2.565, 8.672, 6.727], [10.229, 9.966, 11.979], [9.697, 3.078, 6.657], [7.086, 1.794, 11.418], [7.104, 4.951, 10.814], [5.892, 4.322, 11.727], [2.15, 1.126, 6.126], [9.974, 0.565, 7.564], [9.91, 5.659, 6.534], [6.497, 2.114, 6.887], [3.296, 4.189, 10.089], [7.138, 0.727, 6.316], [9.673, 0.68, 11.041], [8.919, 4.444, 7.005], [8.658, 4.427, 8.624], [4.135, 9.626, 8.829], [7.347, 4.044, 9.489], [5.268, 9.11, 9.874], [1.689, 5.453, 14.146], [6.092, 4.233, 8.502], [8.625, 1.523, 11.959], [2.488, 2.455, 7.022], [8.942, 10.105, 8.382], [6.124, 3.7, 6.958], [1.508, 7.546, 6.244], [8.492, 1.073, 5.471], [9.566, 7.576, 13.513], [8.699, 0.134, 9.875], [1.459, 8.013, 12.34], [3.309, 4.565, 8.488], [6.03, 0.002, 5.37], [0.724, 1.404, 5.394], [4.756, 3.888, 10.699], [3.088, 3.563, 21.677], [4.838, 4.679, 21.958], [-0.408, 6.09, 21.477], [4.832, 6.05, 23.427], [3.205, 10.357, 17.815], [6.57, 1.11, 19.282], [6.471, 6.285, 19.376], [6.591, 2.096, 23.068], [6.589, 0.84, 21.486], [8.378, 4.942, 19.821], [1.337, 0.8, 23.44], [3.088, 10.959, 15.779], [6.586, 8.814, 21.669], [4.758, 7.454, 19.708], [3.076, 7.717, 17.815], [1.492, 2.186, 19.195], [1.463, 8.881, 18.129], [3.208, 1.069, 19.438], [-0.336, 6.406, 19.447], [1.294, 3.779, 18.0], [3.077, 6.09, 21.477], [8.291, 3.781, 18.124], [8.342, 4.678, 21.961], [8.335, 6.053, 23.428], [1.392, 7.446, 19.654], [8.302, 2.26, 19.606], [8.344, 0.801, 23.438], [4.839, 0.801, 23.441], [4.836, 9.931, 21.968], [3.163, 6.182, 19.328], [3.085, 0.839, 21.484], [4.746, 2.205, 18.992], [-0.409, 3.563, 21.679], [3.082, 7.341, 23.062], [1.339, 4.681, 21.965], [8.204, 8.783, 17.946], [-0.41, 0.841, 21.48], [-0.415, 8.815, 21.672], [4.842, 3.243, 23.488], [1.331, 8.494, 23.492], [8.379, 7.437, 19.436], [4.812, 4.99, 19.87], [4.89, 10.247, 19.841], [3.09, 2.094, 23.068], [2.945, 6.421, 13.918], [-0.356, 5.075, 17.898], [6.575, 4.882, 17.926], [1.341, 3.243, 23.495], [4.836, 8.491, 23.49], [6.391, 9.864, 14.708], [3.1, 4.609, 17.804], [6.584, 7.344, 23.057], [-0.225, 7.716, 17.712], [6.581, 6.089, 21.473], [-0.216, 0.912, 16.157], [8.337, 9.931, 21.964], [-0.409, 2.092, 23.068], [5.295, 4.562, 15.438], [3.833, 9.286, 15.087], [9.954, 1.073, 19.394], [6.593, 3.564, 21.674], [8.332, 8.493, 23.489], [8.289, 10.203, 19.803], [1.342, 4.888, 19.79], [1.334, 9.931, 21.965], [3.084, 8.814, 21.678], [9.768, 10.329, 17.818], [8.647, 4.53, 16.104], [1.335, 6.051, 23.439], [8.34, 3.244, 23.495], [6.443, 7.732, 17.886], [-0.416, 7.345, 23.062], [9.944, 2.402, 17.634], [8.545, 3.684, 14.534], [8.408, 7.979, 16.015], [1.753, 2.449, 16.319], [10.043, 7.014, 10.828], [4.806, 8.814, 18.277], [1.237, 10.052, 16.266], [1.29, 10.176, 19.738], [3.438, 6.811, 12.14], [5.203, 8.693, 14.109], [5.053, 3.644, 17.228], [-0.169, 2.656, 14.616], [5.843, 7.082, 14.6], [6.594, 1.008, 15.957], [2.064, 1.235, 14.194], [6.65, 10.282, 17.698], [9.681, 6.391, 16.186], [8.827, 10.607, 15.209], [8.243, 8.938, 14.249], [2.203, 3.915, 14.033], [4.675, 1.644, 16.077]]}, "run_times": ["melt and quench of 2 cells with the learned potential PET-MAD, 64 runs (165 atoms): 2,443 to 5,454 s each on 4 vCPUs (AMD EPYC, Intel Xeon).", "r²SCAN relaxation, 128 runs (165 atoms): 82 to 1,142 s each on 16 vCPUs (AMD EPYC, Intel Xeon).", "HSE06 single point, 4 runs (165 atoms): 401 to 666 s each on 16 vCPUs (AMD EPYC)."]}